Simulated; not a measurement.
{"formula": "Ca4Ru6O19", "space_group": "I23", "property": "band gap and magnetic moments under pressure", "method": {"name": "r²SCAN, from cells of slightly less and more volume with the shape and atoms relaxed, at 0 K", "program": "dft", "known_error": "In our tests of r²SCAN on nine mostly stiff crystals without moments, the gap's dE/d ln V was on average 1.0 eV from the measured one and its dE/dP 7 meV per GPa, though a soft crystal's error per GPa can be many times that, and those tests say nothing of a magnet's slopes."}, "notes": ["The remaining notes are on the crystal's structure and ground state.", "r²SCAN can choose the wrong magnetic order, or give one to a crystal that really has none."], "caution": "The crystal's structure or ground state is in some doubt; see the notes after the results.", "values": {"gap_slope_with_pressure_meV_per_GPa": -15.5, "gap_slope_with_log_volume_eV": 1.63, "least_direct_gap_slope_with_log_volume_eV": 1.73, "log_moment_slope_with_log_volume": 0.45, "hydrostatic_bulk_modulus_GPa": 105}, "structure": {"cell": {"a": 9.072}, "sites": [["Ca", "8c", 0.1437, 0.1437, 0.1437], ["Ru", "12e", 0.165, 0.5, 0], ["O", "2a", 0, 0, 0], ["O", "12d", 0.3622, 0, 0], ["O", "24f", 0.0095, 0.2846, 0.3288]], "relaxed_in": "r²SCAN", "starting_structure": "a calculated one from the Alexandria database"}, "ground_state": {"method": "r²SCAN", "program": "dft", "energy_above_hull_meV_per_atom": 60, "band_gap_eV": 0.6, "magnetic_order": "antiferromagnetic"}, "notes_on_the_results": {"notes": ["With 2% less and more volume (steps of 0.02 in ln V), and the shape and atoms relaxed, in the same magnetic order, the pressure changes by +2.12 and −2.09 GPa, which is a bulk modulus of 105 GPa.", "The r²SCAN gap changes by −31 meV when squeezed and by +34 meV when stretched, so dE/d ln V is 1.63 eV and dE/dP is −15.5 meV per GPa.", "The least direct gap changes by −33 meV when squeezed and by +36 meV when stretched, so its dE/d ln V is 1.73 eV and its dE/dP is −16.4 meV per GPa.", "The integral of the spin density's size, which is 0.47 μB per atom, changes by −0.92% when squeezed and by +0.89% when stretched, so d ln m/d ln V is 0.45.", "The remaining notes are on the crystal's structure and ground state.", "In its magnetic order, a distortion shifts atoms by up to 0.02 Å, which is averaged out in the structure that is given.", "Without a U, the gap in r²SCAN of a compound with moments on an open d shell can be several times too narrow.", "The ground state leaves out spin–orbit coupling, which is strong on Ru, and can change or remove the moments, and with them the order and any gap."]}, "run_times": {"this_property": ["r²SCAN relaxation in a fixed cell, 5 runs (58 atoms, 54 k-points, spin-polarised): from 61 s (2 steps) to 2.3 min (6 steps) on 16 vCPUs (AMD EPYC), summing to 9.3 min.", "r²SCAN single point with band energies, 3 runs (58 atoms, 54 k-points, bands at 10 k-points, spin-polarised): 56 s to 1.9 min each on 16 vCPUs, summing to 3.9 min.", "Together these used 3.5 vCPU-hours."]}}